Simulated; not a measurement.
{"formula": "Cs2RhCl4F2", "space_group": "C2/m", "property": "band gap", "method": {"name": "HSE06, without phonons or spin–orbit coupling", "program": "dft", "known_error": "In our one test on a magnet of a 4d or 5d metal HSE06's gap was about 2 eV wider than the measured one, and in 44 magnetic insulators of 3d metals it missed by 0.7 eV on average."}, "notes": ["The least direct gap is taken within one spin.", "An atomic sphere holds only a third to three quarters of a 4d or 5d ion's spin.", "Coordinates of k are in the reciprocal axes of the conventional cell.", "The remaining notes are on the crystal's structure and ground state.", "r²SCAN+rVV10 can choose the wrong magnetic order, or give one to a crystal that really has none."], "caution": "The crystal's structure or ground state is in some doubt; see the notes after the results.", "values": {"band_gap_eV": 1.73, "gap_type": "indirect", "valence_top_at": "zone-boundary point k = (0.5, 0.5, −0.5)", "conduction_bottom_at": "zone-boundary point k = (0, 0, 0.5)", "least_direct_gap_eV": 1.79, "least_direct_gap_at": "zone-boundary point k = (0.5, 0.5, −0.5)", "sizes_of_the_largest_moments_within_atomic_spheres_μB": {"Rh": 0.61}}, "structure": {"cell": {"a": 12.283, "b": 6.85, "c": 6.898, "beta": 124.08}, "sites": [["Cs", "4i", 0.2495, 0, 0.7224], ["Rh", "2a", 0, 0, 0], ["Cl", "8j", 0.0147, 0.2395, 0.7772], ["F", "4i", 0.188, 0, 0.2158]], "relaxed_in": "r²SCAN+rVV10", "starting_structure": "a calculated one, made by putting other elements into a structure from the Materials Project or the Crystallography Open Database and relaxing it with the learned potential PET-OMat"}, "ground_state": {"method": "r²SCAN+rVV10", "program": "dft", "energy_above_hull_meV_per_atom": 32, "band_gap_eV": 0.3, "magnetic_order": "ferromagnetic", "kind_of_order_is_decided_in_this_method": false}, "notes_on_the_results": {"notes": ["Both edges belong to the minority spin.", "The remaining notes are on the crystal's structure and ground state.", "The crystal's relaxation began in space group I4/mmm with 9 atoms in the primitive cell, and didn't keep that symmetry.", "The magnetic order is undecided, since the lowest states are too close to rank with confidence.", "The gap depends on the order: in r²SCAN+rVV10 and on the same k-points, another state, with opposed spins and no net moment, has a gap that is 0.09 eV wider.", "The ground state leaves out spin–orbit coupling, which is strong on Rh, and can change or remove the moments, and with them the order and any gap."]}, "run_times": {"this_property": ["HSE06 single point with band energies, 2 runs (9 atoms, 3×3×3 k-mesh, spin-polarised): 23 s (bands at 14 k-points) and 28 s (bands at 8 k-points) on 16 vCPUs (AMD EPYC)."]}}